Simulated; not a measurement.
{"formula": "BeCr2PaO6", "space_group": "P1", "property": "magnetic ground state among collinear orders", "method": {"name": "r²SCAN+U (U = 1 eV on Cr)", "program": "dft", "known_error": "On oxides and halides with a U in our tests, it told rightly whether a magnet has a net moment or is an antiferromagnet in 158 of 184, missed measured ordered moments by 0.3 μB on average, and gave an order to 10 of 11 that really have none."}, "notes": ["The moments are spins alone, and a site's is that within a sphere whose radius is about 0.4 of its atom's shortest bond.", "A label such as Cr1 counts that element's sites, in the structure's order.", "The values with spin–orbit coupling rest on a further run, with no atom moved and the spins started along c. All the others leave it out.", "Few compounds of Pa have been made, so a missing competing phase is likelier than usual.", "In our tests on oxides, the gap in r²SCAN with a U missed measured ones by 0.5 eV on average, and was about as often too wide as too narrow.", "With spin–orbit coupling a gap in r²SCAN+U is usually too narrow, so it needn't be nearer the real one than the gap without."], "caution": "Some of these results are doubtful; see the notes after them.", "values": {"magnetic_order": "antiferromagnetic", "kind_of_order_is_decided_in_this_method": true, "net_moment_μB_per_formula_unit": 0.0, "site_moments_μB": {"Cr1": [2.32, -2.32], "Cr2": [3.0, -3.0], "Pa": [0.05, -0.05]}, "with_spin_orbit": {"sizes_of_spin_moments_μB": {"Cr": {"from": 2.32, "to": 3.0}}}, "without_it_on_the_same_k_points": {"sizes_of_spin_moments_μB": {"Cr": {"from": 2.32, "to": 3.0}}}, "list_of_orders": [{"order": "the ground state's order (spins opposed in all of the Cr1–Cr2 pairs at 3.65 Å, none at 3.71 Å, none at 3.76 Å, all at 3.87 Å and all at 4.12 Å)", "energy_meV_per_magnetic_atom": -8.6}, {"order": "spins opposed in all of the Cr1–Cr2 pairs at 3.65 Å, all at 3.71 Å, all at 3.76 Å, all at 3.87 Å and all at 4.12 Å", "energy_meV_per_magnetic_atom": -7.2}, {"order": "spins opposed in none of the Cr1–Cr2 pairs at 3.65 Å, none at 3.71 Å, all at 3.76 Å, all at 3.87 Å and none at 4.12 Å", "energy_meV_per_magnetic_atom": -5.9}, {"order": "spins opposed in all of the Cr1–Cr2 pairs at 3.65 Å, all at 3.71 Å, none at 3.76 Å, none at 3.87 Å and none at 4.12 Å", "energy_meV_per_magnetic_atom": -5.8}, {"order": "parallel spins", "energy_meV_per_magnetic_atom": 0}]}, "structure": {"cell": {"a": 5.22, "b": 5.045, "c": 5.528, "alpha": 89.72, "beta": 65.63, "gamma": 60.31}, "sites": [["Be", "1a", 0, 0, 0], ["Cr", "1a", 0.5044, 0.7548, 0.2339], ["Cr", "1a", 0.4875, 0.2757, 0.7582], ["Pa", "1a", 0.9224, 0.5412, 0.6146], ["O", "1a", 0.0606, 0.1157, 0.4202], ["O", "1a", 0.3466, 0.6925, 0.9688], ["O", "1a", 0.3784, 0.5165, 0.4839], ["O", "1a", 0.6247, 0.8974, 0.4798], ["O", "1a", 0.7253, 0.9597, 0.9571], ["O", "1a", 0.9541, 0.3347, 0.9737]], "relaxed_in": "r²SCAN+U (U = 1 eV on Cr)", "starting_structure": "a calculated one from the Alexandria database"}, "ground_state": {"method": "r²SCAN+U", "program": "dft", "energy_above_hull_meV_per_atom": 291}, "notes_on_the_results": {"notes": ["By their coarse meshes of k-points, the list's energies can be several meV off.", "The lowest calculated mixture of competing phases rests on the fitted energy of Cr, with which that metal's compounds are usually off by 0.1 eV for each of its atoms, and seldom by over 0.3. Alloys and other metal-rich compounds of Cr are left out in r²SCAN+U, and one of them might lower the mixture.", "Spins are opposed in all of the Cr1–Cr2 pairs at 3.64 Å and in none at 3.70 Å. The spins form alternating (011) layers, 2.9 Å apart. The pairs that O bridges at over 140° are Cr–O–Cr at 3.77 Å (142°), all parallel; and Cr–O–Cr at 3.87 Å (145°) and 4.13 Å (141°), all opposed.", "This is the lowest state found from 16 collinear starts. The list's distances and energies, per Cr, are from rougher runs with fewer k-points, on the structure relaxed from parallel spins. With the two compared states relaxed and with the full k-points, this state lies 11.0 meV per Cr below parallel spins. The list leaves out further states, from −5.3 up.", "The electrons with a U may settle in several states, and this is the lowest that a search found in this cell."]}}